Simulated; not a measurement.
{"formula": "PrPdIn", "space_group": "P-62m", "property": "plasma frequency and Fermi velocity", "method": {"name": "r²SCAN", "program": "Our DFT code and BoltzTraP2 26.3.1", "known_error": "In our tests on 28 metals, its plasma frequencies missed the measured ones by 13% in the median and were mostly too high, most of all in the magnets Fe and FeSn, at 1.7 and 2.6 times the measured."}, "notes": ["BoltzTraP2 interpolated the bands from 228 irreducible k-points. The sums over the Fermi surface are at 300 K, without spin–orbit coupling. The plasma frequency is Drude's, unscreened. All electrons are taken to have one mean free path λ, which isn't calculated. Correlations that make electrons heavier are left out.", "The remaining notes are on the crystal's structure and ground state.", "Pr is calculated as trivalent, with its 4f electrons held in the core, so their moment and levels are left out. Its PAW file is pslibrary's, regenerated with an added f projector that was set by agreement with VASP."], "caution": "The crystal's structure or ground state is in some doubt; see the notes after the results.", "structure": {"cell": {"a": 7.754, "c": 4.077}, "sites": [["Pr", "3f", 0.4136, 0, 0], ["Pd", "1a", 0, 0, 0], ["Pd", "2d", "1/3", "2/3", 0.5], ["In", "3g", 0.7516, 0, 0.5]], "relaxed_in": "r²SCAN", "starting_structure": "a calculated one from the Materials Project"}, "values": {"plasma_frequency_eV": 3.47, "rms_fermi_velocity_1e5_m_per_s": 3.32, "resistivity_times_mean_free_path_1e-16_ohm_m2": 16.9, "lowest_plasma_frequency_eV": 2.98, "highest_plasma_frequency_eV": 4.28, "resistivity_times_mean_free_path_along_best_axis_1e-16_ohm_m2": 10.7, "resistivity_times_mean_free_path_along_worst_axis_1e-16_ohm_m2": 23.9}, "ground_state": {"method": "r²SCAN", "program": "our DFT code", "energy_above_hull_meV_per_atom": 0, "magnetic_order_without_4f_moments": "none"}, "notes_on_the_results": {"notes": ["The plasma frequency is 2.98 eV in the ab plane and 4.28 along c, with a root mean square of 3.47. On their own k-mesh, these sums have 0.99 states per eV and atom at the Fermi level.", "The resistivity times λ is 23.9 × 10⁻¹⁶ Ω m² in the ab plane and 10.7 along c, with a harmonic mean of 16.9.", "The remaining notes are on the crystal's structure and ground state.", "Learned potentials relaxed some other structures of this formula and put them higher, and DFT didn't calculate them, so one may still be lower."]}, "run_times": {"this_property": ["Our DFT code, r²SCAN single point with band energies (9 atoms, 250 k-points, bands at 49 k-points): 28 s on 4 vCPUs (AMD EPYC).", "Our DFT code, r²SCAN single point with band energies, 4 runs (9 atoms, 250 k-points): from 15 s (bands at 108 k-points) to 24 s (bands at 320 k-points) on 16 vCPUs (AMD EPYC), summing to 76 s.", "BoltzTraP2, band interpolation and Boltzmann transport, 3 runs (9 atoms, 6 bands): from 6 s (49 irreducible k-points) to 7 s (228 irreducible k-points) on 4 vCPUs (AMD EPYC), summing to 19 s.", "Together these used 23 vCPU-minutes."]}}